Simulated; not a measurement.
{"formula": "C6H9IS3", "space_group": "P-1", "property": "refractive index and optical absorption", "method": {"name": "r²SCAN+rVV10 by independent particles, moved to HSE06's gap, without excitons, local fields, phonons or spin–orbit coupling", "program": "dft", "known_error": "In our tests on three crystals of molecules or rare-gas atoms the refractive index was 6 to 9% too high, partly because their relaxed cells are denser than the measured ones."}, "notes": ["Local fields, which are strong in a molecule or a molecular ion, would lower the index most along its bonds, and can halve the birefringence. If p, d or f levels of I form a band edge, spin–orbit coupling mixes them, which can brighten a weak or forbidden transition, though not one that parity forbids.", "The onsets rest on HSE06's gap, which is too narrow in such crystals, and leave out excitons, which lower a real edge and so take back much of that error, or reverse it. In our two tests, that gap lay 0.3 and 0.4 eV above the measured edge of absorption.", "Coordinates of k are in the reciprocal axes of the conventional cell.", "The remaining notes are on the crystal's structure and ground state.", "In a crystal of molecules, the gap in r²SCAN+rVV10 was typically 35 to 45% narrower than by G₀W₀ in our tests.", "With spin–orbit coupling a gap in r²SCAN+rVV10 is usually too narrow, so it needn't be nearer the real one than the gap without."], "caution": "Some of these results are doubtful; see the notes after them.", "structure": {"cell": {"a": 6.442, "b": 7.69, "c": 11.13, "alpha": 73.76, "beta": 81.29, "gamma": 75.67}, "sites": [["C", "2i", 0.1262, 0.4631, 0.1479], ["C", "2i", 0.1967, 0.4055, 0.696], ["C", "2i", 0.2546, 0.8912, 0.4453], ["C", "2i", 0.2715, 0.9017, 0.1306], ["C", "2i", 0.3735, 0.3146, 0.7625], ["C", "2i", 0.3763, 0.3115, 0.638], ["H", "2i", 0.0244, 0.3823, 0.1276], ["H", "2i", 0.1068, 0.6022, 0.0854], ["H", "2i", 0.1624, 0.8098, 0.4176], ["H", "2i", 0.1758, 0.9339, 0.5293], ["H", "2i", 0.1665, 0.8321, 0.2043], ["H", "2i", 0.1978, 0.9489, 0.042], ["H", "2i", 0.2951, 0.3914, 0.1432], ["H", "2i", 0.2803, 1.011, 0.3694], ["H", "2i", 0.3095, 0.0175, 0.1547], ["S", "2i", 0.0595, 0.4757, 0.3095], ["S", "2i", 0.481, 0.2592, 0.8996], ["S", "2i", 0.4889, 0.2498, 0.5058], ["I", "2i", 0.2906, 0.8433, 0.7941]], "relaxed_in": "r²SCAN+rVV10", "starting_structure": "a measured one from the Crystallography Open Database"}, "values": {"refractive_index_at_long_wavelengths": 1.88, "electronic_permittivity": 3.54, "refractive_index_at_589_nm": 1.95, "refractive_index_at_589_nm_by_polarisation": {"at 27° from b": 1.72, "at 46° from a": 2.03, "at 44° from c": 2.07}, "birefringence_at_long_wavelengths": 0.301, "birefringence_at_589_nm": 0.342, "abbe_number": 18, "onset_of_direct_absorption_at_1_per_μm_eV": 3.78, "onset_above_band_gap_eV": 0.07, "onset_of_direct_absorption_at_10_per_μm_eV": 4.05, "direct_absorption_at_589_nm_per_μm": 0, "efficiency_of_an_ideal_solar_cell_0.5_μm_thick_by_direct_absorption_percent": 0.3}, "ground_state": {"method": "r²SCAN+rVV10", "program": "dft", "energy_above_hull_meV_per_atom": 192, "magnetic_order": "none"}, "notes_on_the_results": {"notes": ["Every transition is moved up by 0.72 eV, which makes the least direct gap 3.75 eV, as in HSE06. The band gap in HSE06 is 3.71 eV, and without phonons nothing is absorbed between the two.", "The transition across r²SCAN+rVV10's least direct gap, at the zone-boundary point k = (0.5, 0, 0.5), is forbidden or nearly so: its Kane energy 2|p|²/m is under 0.01 eV. The first transition at that point whose mean Kane energy is 1 eV or more lies 0.79 eV higher.", "The polarisations' onsets lie close together: their spread, from where one reaches 1 per μm to where all do, is 0.07 eV.", "Up to 11 eV, the mean ε₂, smoothed by 0.1 eV, has 6 peaks, of which the lowest in energy and the most prominent are 1.4 at 4.2 eV, 5.4 at 4.8 eV, 2.8 at 6.4 eV and 4.4 at 9.2 eV.", "Spin–orbit coupling, which is left out, narrows the least direct gap by 0.24 eV, and may move the onsets by as much."]}, "run_times": {"this_property": ["HSE06 single point with band energies (38 atoms, 18 k-points, bands at 6 k-points): 19 s on 32 vCPUs (AMD EPYC).", "r²SCAN+rVV10 single point with independent-particle optics (38 atoms, 40 k-points, 179 bands, k·p interpolation between the k-points): 36 s on 16 vCPUs (Intel Xeon).", "r²SCAN+rVV10 single point with independent-particle optics (38 atoms, 40 k-points, 1 k-point for the optics, 59 empty bands): 39 s on 16 vCPUs (Intel Xeon).", "Together these used 30 vCPU-minutes."]}}